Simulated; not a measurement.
{"formula": "ZrO2", "space_group": "P4_2/nmc", "property": "point defect", "of": {"defect": "N on O's site"}, "method": {"name": "HSE06 supercell at one k-point, with the atoms relaxed from where r²SCAN left them after a search in PBEsol, and corrected for its size, with r²SCAN's changes of energy in a larger supercell of 144 atoms", "program": "VASP 6.6.1, with our DFT code for the band gap and the permittivities, and pydefect 0.10.1 for the correction", "known_error": "Only two deep acceptors' levels were checked, which were 0.06 and 0.13 eV deeper than measured; those tests had no larger supercell and no relaxation in the hybrid."}, "notes": ["Charges from +3 to −1 were calculated, in a supercell of 60 atoms whose images lie 9.6 Å apart. There, at one mean-value k-point, away from Γ, VASP relaxed 25 defect structures with PBEsol, and then, with r²SCAN, the best at each charge that the defect held. A relaxation stops, often at its first step in the second functional, once it is predicted to gain under 4 meV more in the first or 8 meV in the second, and that gain is counted. One that runs out of steps may have up to 50 meV left. The size correction (after Kumagai and Oba) uses a static permittivity of 18 to 75 by axis.", "The remaining notes are on the crystal's structure and ground state.", "The gap in r²SCAN is typically 20 to 30% too narrow, by our tests."], "caution": "Some of these results are doubtful; see the notes after them.", "values": {"host_band_gap_eV": 5.72, "stable_charges": [3, 1, -1], "further_charges_may_be_stable": true, "transition_levels": [{"charges": "+3/+1", "above_valence_band_eV": 2.07, "below_conduction_band_eV": 3.65}, {"charges": "+1/-1", "above_valence_band_eV": 2.43, "below_conduction_band_eV": 3.28}]}, "structure": {"origin_choice": 2, "cell": {"a": 3.601, "c": 5.228}, "sites": [["Zr", "2a", 0.75, 0.25, 0.75], ["O", "4d", 0.25, 0.25, 0.0532]], "relaxed_in": "r²SCAN", "starting_structure": "a calculated one from the Materials Project"}, "ground_state": {"method": "r²SCAN", "program": "our DFT code", "energy_above_hull_meV_per_atom": 27, "magnetic_order": "none"}, "notes_on_the_results": {"notes": ["VASP then relaxed the perfect cell and five of the defect's structures in HSE06, on the same lattice. The perfect cell's atoms hardly moved. The valence-band top is the perfect cell's highest level, moved by r²SCAN's step from its k-point to the true top. The gap of 5.72 eV is HSE06's by our DFT code on r²SCAN's structure, plus the 0.01 eV by which relaxing widened it at the cell's k-point.", "With r²SCAN, VASP also relaxed the states that are stable or nearly so in a larger supercell, of 144 atoms whose images lie 12.7 Å apart, and corrected them likewise. That changed their energies by 0.00 eV at +3, −0.09 eV at +2, −0.13 eV at +1, +0.03 eV at 0 and −0.01 eV at −1. HSE06 wasn't run in that cell, and its energies at those charges are given the same changes.", "As the Fermi level rises through the gap, the defect's charge goes from +3 to +1, then −1. (+3/+1) lies 2.07 eV above the valence-band top and 3.65 eV below the conduction-band bottom. It takes more than one electron at once (negative U), and there the charge +2 lies 0.19 eV higher. (+1/−1) lies 2.43 eV above the valence-band top and 3.28 eV below the conduction-band bottom. It takes more than one electron at once (negative U), and there the charge 0 lies 0.89 eV higher.", "Counting from the valence-band top, the study from r²SCAN's energies, in HSE06's gap of 5.71 eV on r²SCAN's structure, has (+3/+1) at 1.95 eV; (+1/−1) at 2.32 eV.", "At a charge of −1, it has 4 Zr at 2.05 to 2.26 Å, where O had 4 Zr at 2.07 to 2.40 Å. At a charge of +1, it has 1 O at 1.46 Å and 4 Zr at 2.10 to 2.53 Å, where O had 4 Zr at 2.07 to 2.40 Å, and one O atom has moved 1.1 Å towards the defect's site. At a charge of +3, it has 2 O at 1.40 to 1.44 Å and 2 Zr at 2.12 to 2.25 Å, where O had 4 Zr at 2.07 to 2.40 Å, and lies 1.5 Å off the site, and one O atom has moved 0.9 Å towards the defect's site.", "The defect's own relaxation in HSE06 gained 0.01 eV at +3, 0.01 eV at +2, 0.01 eV at +1, 0.01 eV at 0 and 0.00 eV at −1.", "No charge more positive than +3 was calculated, though it may reach one, so a level may be missing. Only the nearest neighbours are listed, so longer bonds may be left out.", "HSE06 often makes so wide a gap too narrow, by a few tenths of an eV or, in the widest, by over 2 eV, so levels may lie further from one edge or both than is given, and one just inside the true gap may be missed.", "The remaining notes are on the crystal's structure and ground state.", "The crystal lies 27 meV per atom above another structure of this formula, a measured one (COD 2300296) in space group P2_1/c."]}, "run_times": {"this_property": ["Our DFT code, r²SCAN single point (6 atoms, 150 k-points): 6 s on 4 vCPUs (Intel Xeon).", "Our DFT code, HSE06 single point with band energies (6 atoms, 72 k-points, bands at 4 k-points): 11 s on 16 vCPUs (AMD EPYC).", "Our DFT code, r²SCAN single point with band energies (6 atoms, 256 k-points, bands at 4 k-points): 9 s on 4 vCPUs (Intel Xeon).", "Our DFT code, r²SCAN DFPT Γ-point phonons, permittivity and Born charges with their ground state (6 atoms, 150 k-points, further k-points of its own for the field's response): 19 s on 4 vCPUs (AMD EPYC).", "pydefect, finite-size charge corrections, 33 runs: 2 to 4 s each on 4 vCPUs, summing to 82 s.", "Its runs, timed or not, include those on the perfect crystal, and the semilocal search for the defect's structures."]}}